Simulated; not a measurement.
{"formula": "MnN2Cl2", "space_group": "C2/m", "property": "altermagnetism and spin splitting", "method": {"name": "r²SCAN+rVV10", "program": "dft", "known_error": "Its classing of a given order agreed with a second analysis for all 137 antiferromagnets in our tests, so it is as sure as the calculated order and structure."}, "notes": ["These values belong to the calculated collinear order, which may well not be the real one, and another order would have others.", "The remaining notes are on the crystal's structure and ground state.", "Without a U, the gap in r²SCAN+rVV10 of a compound with moments on an open d shell can be several times too narrow.", "r²SCAN+rVV10 can choose the wrong magnetic order, or give one to a crystal that really has none."], "caution": "The crystal's structure or ground state is in some doubt; see the notes after the results.", "structure": {"cell": {"a": 6.36, "b": 3.653, "c": 9.273, "beta": 96.99}, "sites": [["Mn", "2a", 0, 0, 0], ["N", "4i", 0.0502, 0, 0.4561], ["Cl", "4i", 0.3594, 0, 0.151]], "relaxed_in": "r²SCAN+rVV10", "starting_structure": "a calculated one from the Alexandria database"}, "values": {"is_altermagnet": false, "largest_spin_moment_within_a_sphere_μB": 4.44}, "ground_state": {"method": "r²SCAN+rVV10", "program": "dft", "energy_above_hull_meV_per_atom": 5, "magnetic_order": "antiferromagnetic"}, "notes_on_the_results": {"notes": ["In the calculated order, spins are opposed in 2/3 of the Mn–Mn pairs at 3.66 Å. The real crystal's pattern can be another.", "It isn't an altermagnet, since a translation takes one spin's atoms to the other's, which makes the two spins' bands the same at every k-point. None of the orders that were searched is one.", "The remaining notes are on the crystal's structure and ground state.", "In its magnetic order, a distortion shifts atoms by up to 0.01 Å, which is averaged out in the structure that is given."]}}